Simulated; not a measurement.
{"formula": "C12H11CuIN3S2", "space_group": "P-1", "property": "refractive index and optical absorption", "method": {"name": "r²SCAN+rVV10 by independent particles, moved to HSE06's gap, without excitons, local fields, phonons or spin–orbit coupling", "program": "dft", "known_error": "In our tests on 54 crystals with direct gaps over 1.2 eV, it missed the refractive index measured below the gap by 3% on average, while Abbe numbers were about a quarter too high, and absorption near the edge was often only half the measured."}, "notes": ["Local fields would lower the index and the absorption most for light polarised perpendicular to its chains. If p, d or f levels of I form a band edge, spin–orbit coupling mixes them, which can brighten a weak or forbidden transition, though not one that parity forbids, and can shrink the spread between polarisations.", "The onsets share the error of HSE06's gap. In our tests on 80 compounds of Cu or Ag, HSE06 missed the measured gap by 0.35 eV on average, and was usually too narrow.", "Coordinates of k are in the reciprocal axes of the conventional cell.", "The remaining notes are on the crystal's structure and ground state.", "r²SCAN binds monovalent Cu in halides too weakly against divalent Cu and the metal, by 0.3 to 0.5 eV for each Cu atom in our tests against measurement. So it makes the real CuCl, CuBr and CuI unstable, and halides with less Cu too stable.", "r²SCAN+rVV10 puts Cu's and Ag's filled d levels too high, so such a compound's gap is typically 0.6 to 1.1 eV too narrow, and can close."], "structure": {"cell": {"a": 8.606, "b": 8.742, "c": 10.524, "alpha": 94.1, "beta": 97.37, "gamma": 106.29}, "sites": [["Cu", "2i", 0.0424, 0.4697, 0.1122], ["C", "2i", 0.0953, 0.8436, 0.7954], ["C", "2i", 0.1129, 0.6286, 0.6655], ["C", "2i", 0.1405, 0.9468, 0.7041], ["C", "2i", 0.157, 0.7221, 0.568], ["C", "2i", 0.1696, 0.8854, 0.587], ["C", "2i", 0.3232, 0.7287, 0.2587], ["C", "2i", 0.3542, 0.4767, 0.2617], ["C", "2i", 0.4342, 0.3007, 0.6214], ["C", "2i", 0.4404, 0.7624, 0.9801], ["C", "2i", 0.4725, 0.7978, 0.3366], ["C", "2i", 0.5031, 0.1801, 0.136], ["C", "2i", 0.4949, 0.4654, 0.6603], ["N", "2i", 0.0798, 0.686, 0.7777], ["N", "2i", 0.2629, 0.5709, 0.221], ["N", "2i", 0.4568, 0.1346, 0.2286], ["H", "2i", 0.0681, 0.8876, 0.8866], ["H", "2i", 0.1024, 0.5014, 0.6549], ["H", "2i", 0.1488, 0.0723, 0.7241], ["H", "2i", 0.1807, 0.6684, 0.4791], ["H", "2i", 0.2476, 0.8025, 0.2241], ["H", "2i", 0.3034, 0.3494, 0.2305], ["H", "2i", 0.3451, 0.647, 0.9569], ["H", "2i", 0.4282, 0.5486, 0.6309], ["H", "2i", 0.3887, 0.8479, 0.0272], ["H", "2i", 0.457, 0.2523, 0.9541], ["H", "2i", 0.4873, 0.0737, 0.6378], ["S", "2i", 0.2225, -0.0001, 0.4591], ["S", "2i", 0.2392, 0.2287, 0.5253], ["I", "2i", 0.1047, 0.3075, 0.9143]], "relaxed_in": "r²SCAN+rVV10", "starting_structure": "a measured one from the Crystallography Open Database"}, "values": {"refractive_index_at_long_wavelengths": 1.86, "electronic_permittivity": 3.45, "refractive_index_at_589_nm": 1.93, "refractive_index_at_589_nm_by_polarisation": {"at 13° from a": 1.83, "at 26° from c": 1.94, "at 25° from b": 2.03}, "birefringence_at_long_wavelengths": 0.17, "birefringence_at_589_nm": 0.201, "abbe_number": 12, "onset_of_direct_absorption_at_1_per_μm_eV": 2.79, "onset_above_band_gap_eV": 0.02, "onset_of_direct_absorption_at_10_per_μm_eV": 3.52, "direct_absorption_at_589_nm_per_μm": 0, "efficiency_of_an_ideal_solar_cell_0.5_μm_thick_by_direct_absorption_percent": 6.6}, "ground_state": {"method": "r²SCAN+rVV10", "program": "dft", "energy_above_hull_meV_per_atom": 252, "magnetic_order": "none"}, "notes_on_the_results": {"notes": ["Every transition is moved up by 1.22 eV, which makes the least direct gap 2.78 eV, as in HSE06. That is also its band gap, to within 0.02 eV.", "The transition across r²SCAN+rVV10's least direct gap, at the zone-boundary point k = (−0.5, 0.5, 0.5), is forbidden or nearly so: its Kane energy 2|p|²/m is under 0.01 eV. The first transition at that point whose mean Kane energy is 1 eV or more lies 2.53 eV higher.", "Some polarisation reaches 1 per μm at 2.78 eV, and at 3.16 eV all of them do, a spread of 0.38 eV. The first polarisation lies at 53° from c and the last at 35° from b, 88° apart. In between, the strongest absorption falls back to 1.2 per μm, at 2.91 eV.", "Up to 10 eV, the mean ε₂, smoothed by 0.1 eV, has 5 peaks, of which the lowest in energy and the most prominent are 1.7 at 3.6 eV, 3.5 at 6.3 eV, 3.2 at 8.0 eV and 3.9 at 9.4 eV.", "Sunlight (AM1.5G) offers 3.4 mA/cm² above the band gap of 2.77 eV, of which a film 500 nm thick on a mirror, with no reflection at its front, absorbs 2.9. With only the radiative loss of a perfect absorber with that gap, a film's efficiency would be 6.6%.", "Spin–orbit coupling, which is left out, narrows the band gap by 0.06 eV, but hardly changes the least direct one. The Abbe number would be lower, with the edge so near to blue light.", "The remaining notes are on the crystal's structure and ground state.", "Its volume ends 5% smaller than in the measured structure from which it began. The calculation leaves out thermal and zero-point expansion."]}, "run_times": {"this_property": ["HSE06 single point with band energies (60 atoms, 12 k-points, bands at 6 k-points): 36 s on 32 vCPUs (AMD EPYC).", "r²SCAN+rVV10 single point with independent-particle optics (60 atoms, 30 k-points, 288 bands, k·p interpolation between the k-points): 73 s on 16 vCPUs (AMD EPYC).", "r²SCAN+rVV10 single point with independent-particle optics (60 atoms, 30 k-points, 1 k-point for the optics, 82 empty bands): 60 s on 16 vCPUs (AMD EPYC).", "Together these used 55 vCPU-minutes."]}}